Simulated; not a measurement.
{"formula": "HfTi2Co4As4", "space_group": "Pm", "property": "Bader charges", "method": {"name": "r²SCAN, with Bader's analysis of the density", "program": "our DFT code", "known_error": "In our tests on over 100 crystals, our DFT code's and VASP's mean charges of an element differed by 0.01 e in the median, and by about 0.3 e at most, in perchlorates, where our DFT code's match a calculation with all the electrons."}, "notes": ["Sites are numbered by element in the order of the structure's list, and are given only where an element's atoms differ by 0.05 e or more.", "A Bader charge is not an oxidation state: in a salt it's usually smaller, and in an alloy it also counts how the atoms share the space.", "Our own script averages the atoms' charges, and gives any maximum of the density on a bond between two like atoms of a non-metal or metalloid to those atoms.", "Electrons between the atoms, as in an electride, count as an atom's unless the density has a maximum there.", "The values leave out spin–orbit coupling.", "The remaining notes are on the crystal's structure and ground state.", "r²SCAN puts the magnetic metals Cr, Fe and Co too low in energy beside many of their compounds, so one that has been made can seem unstable, most of all where that element is among its competing phases.", "r²SCAN can give a metal moments that are too large, or that the real one lacks, and can choose the wrong order."], "caution": "The crystal's structure or ground state is in some doubt; see the notes after the results.", "structure": {"cell": {"a": 6.124, "b": 3.78, "c": 7.013, "beta": 90.71}, "sites": [["Hf", "1a", 0, 0, 0], ["Ti", "1b", 0.046, 0.5, 0.6189], ["Ti", "1b", 0.5341, 0.5, 0.4903], ["Co", "1a", 0.3601, 0, 0.7432], ["Co", "1a", 0.8701, 0, 0.3671], ["Co", "1b", 0.1435, 0.5, 0.2522], ["Co", "1b", 0.6766, 0.5, 0.8573], ["As", "1a", 0.2546, 0, 0.4141], ["As", "1a", 0.7459, 0, 0.6781], ["As", "1b", 0.309, 0.5, 0.9376], ["As", "1b", 0.7549, 0.5, 0.1861]], "relaxed_in": "r²SCAN", "starting_structure": "a calculated one from the Open Quantum Materials Database"}, "values": {"mean_charges_e": {"Hf": 1.69, "Ti": 1.41, "Co": -0.2, "As": -0.93}, "charges_of_unlike_sites_e": {"As1": -0.93, "As2": -1.13, "As3": -0.86, "As4": -0.79}, "mean_basin_volumes_Å3": {"Hf": 13.0, "Ti": 10.2, "Co": 12.7, "As": 19.5}}, "ground_state": {"method": "r²SCAN", "program": "our DFT code", "energy_above_hull_meV_per_atom": 110, "magnetic_order": "antiferromagnetic", "kind_of_order_is_decided_in_this_method": false}, "notes_on_the_results": {"notes": ["The remaining notes are on the crystal's structure and ground state.", "The magnetic order is undecided, since the lowest states are too close to rank with confidence."]}, "run_times": {"this_property": ["Our DFT code, r²SCAN single point with Bader charges (22 atoms, 288 k-points, spin-polarised): 6.3 min on 16 vCPUs (Intel Xeon)."]}}